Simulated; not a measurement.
{"formula": "Pd5Pt6Ag", "space_group": "Immm", "property": "orbital make-up of the electronic states", "method": {"name": "r²SCAN, with Löwdin's projections of the states", "program": "our DFT code", "known_error": "In our tests on 61 crystals, our DFT code and VASP agreed within 0.05 eV on a centre and 1 point on a share nine times in ten, but another choice of orbitals often changes a share by 10 to 60% of itself, and typically moves a centre by 0.1 eV, or by 0.3 for an early metal's d and 0.7 for a metal's p."}, "notes": ["Our DFT code projects the states on free atoms' orbitals, made orthogonal by Löwdin's method, and our own script averages over energy, so counts and shares are approximate.", "A shell's centre is the mean energy of the middle 80% of its filled states, over all its element's atoms, and its marks are the means around their 10% and 90% points. Its count includes its share of the bonds, so a formally empty shell has one too.", "Energies are from the Fermi level, and states are counted down to −12 eV. A shell may have gaps between its marks, so its centre is a mean and needn't be a level. Weight in a distant band can pull a mark far out, and the centre too.", "Densities of states are of both spins, and are converged to about 5%, except beside narrow peaks and in dips. Those at the Fermi level are averaged over about 0.1 eV, so beside a steep edge they take in its tail.", "The rest of the states lies in shells that aren't named, such as most elements' outer s, or in no orbital, as between the atoms. Most metals' empty p shells aren't projected on, so their neighbours' counts and shares take in part of that weight.", "These states are calculated without spin–orbit coupling, which would split Pt 5d."], "caution": "The crystal's structure or ground state is in some doubt; see the notes after the results.", "values": {"filled_shells": {"Pd 4d": {"electrons_per_atom": 9.2, "centre_eV": -2.71, "lower_mark_eV": -5.2, "upper_mark_eV": -0.5}, "Pt 5d": {"electrons_per_atom": 9.0, "centre_eV": -3.02, "lower_mark_eV": -5.4, "upper_mark_eV": -0.6}, "Ag 4d": {"electrons_per_atom": 9.8, "centre_eV": -4.34, "lower_mark_eV": -5.8, "upper_mark_eV": -1.8}}, "states_at_the_fermi_level_per_eV_per_atom": 1.57, "mean_states_per_eV_per_atom_in_ranges_from_the_fermi_level": {"−1.5 to 0 eV": 1.53, "−0.3 to 0 eV": 1.72, "0 to 0.3 eV": 1.17, "0 to 1.5 eV": 0.49}, "shares_at_the_fermi_level_percent": {"Pt 5d": 55, "Pd 4d": 40, "Ag 4d": 1, "the rest": 5}, "states_at_the_fermi_level_per_eV_per_atom_of_its_element": {"Pd 4d": 1.49, "Pt 5d": 1.71, "Ag 4d": 0.21}}, "structure": {"cell": {"a": 3.919, "b": 7.956, "c": 11.727}, "sites": [["Pd", "2a", 0, 0, 0], ["Pd", "4i", 0, 0, 0.3354], ["Pd", "4j", 0.5, 0, 0.1677], ["Pt", "4h", 0, 0.2555, 0.5], ["Pt", "8l", 0, 0.247, 0.1677], ["Ag", "2d", 0.5, 0, 0.5]], "relaxed_in": "r²SCAN", "starting_structure": "a calculated one from the Alexandria database"}, "ground_state": {"method": "r²SCAN", "program": "our DFT code", "energy_above_hull_meV_per_atom": 24, "magnetic_order": "ferromagnetic", "kind_of_order_is_decided_in_this_method": false}, "notes_on_the_results": {"notes": ["Within 1.5 eV of the Fermi level the density of states, per eV and atom and averaged over about 0.1 eV, is highest (1.76) at −0.20 eV. Within 1.5 eV of the Fermi level it is lowest (0.25) at +1.30 eV.", "The remaining notes are on the crystal's structure and ground state.", "The magnetic order is undecided, since the lowest states are too close to rank with confidence. DFT often gives a metal weak moments that the real one lacks, so this one's may not be real."]}, "run_times": {"this_property": ["Our DFT code, r²SCAN single point with density of states, 2 runs (12 atoms, 19×19×19 k-mesh for the density of states, spin-polarised): 6.6 min (10×10×10 k-mesh) and 6.9 min (15×15×15 k-mesh) on 16 vCPUs."]}}